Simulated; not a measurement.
{"formula": "Ni3C", "space_group": "R-3c", "property": "orbital make-up of the electronic states", "method": {"name": "r²SCAN, with Löwdin's projections of the states", "program": "our DFT code", "known_error": "In our tests on 61 crystals, our DFT code and VASP agreed within 0.05 eV on a centre and 1 point on a share nine times in ten, but another choice of orbitals often changes a share by 10 to 60% of itself, and typically moves a centre by 0.1 eV, or by 0.3 for an early metal's d and 0.7 for a metal's p."}, "notes": ["Our DFT code projects the states on free atoms' orbitals, made orthogonal by Löwdin's method, and our own script averages over energy, so counts and shares are approximate.", "A shell's centre is the mean energy of the middle 80% of its filled states, over all its element's atoms, and its marks are the means around their 10% and 90% points. Its count includes its share of the bonds, so a formally empty shell has one too.", "Energies are from the Fermi level, and states are counted down to −12 eV, or −17 for C 2p. A shell may have gaps between its marks, so its centre is a mean and needn't be a level. Weight in a distant band can pull a mark far out, and the centre too.", "Densities of states are of both spins, and are converged to about 5%, except beside narrow peaks and in dips. Those at the Fermi level are averaged over about 0.1 eV, so beside a steep edge they take in its tail.", "The rest of the states lies in shells that aren't named, such as most elements' outer s, or in no orbital, as between the atoms. Most metals' empty p shells aren't projected on, so their neighbours' counts and shares take in part of that weight."], "structure": {"cell": {"a": 4.551, "c": 12.817}, "sites": [["Ni", "18e", 0.3273, 0, 0.25], ["C", "6b", 0, 0, 0]], "relaxed_in": "r²SCAN", "starting_structure": "a calculated one from the Materials Project"}, "values": {"filled_shells": {"Ni 3d": {"electrons_per_atom": 8.7, "centre_eV": -2.16, "lower_mark_eV": -4.5, "upper_mark_eV": -0.7}, "C 2p": {"electrons_per_atom": 3.5, "centre_eV": -6.1, "lower_mark_eV": -7.4, "upper_mark_eV": -3.4}}, "states_at_the_fermi_level_per_eV_per_atom": 0.67, "mean_states_per_eV_per_atom_in_ranges_from_the_fermi_level": {"−1.5 to 0 eV": 1.61, "−0.3 to 0 eV": 0.64, "0 to 0.3 eV": 0.52, "0 to 1.5 eV": 0.34}, "shares_at_the_fermi_level_percent": {"Ni 3d": 78, "C 2p": 11, "the rest": 11}, "states_at_the_fermi_level_per_eV_per_atom_of_its_element": {"Ni 3d": 0.7, "C 2p": 0.31}}, "ground_state": {"method": "r²SCAN", "program": "our DFT code", "energy_above_hull_meV_per_atom": 76, "magnetic_order": "none"}, "notes_on_the_results": {"notes": ["Within 1.5 eV of the Fermi level the density of states, per eV and atom and averaged over about 0.1 eV, is highest (2.42) at −0.80 eV. It stays above half of that from −2.43 to −0.58 eV. Within 1.5 eV of the Fermi level it is lowest (0.15) at +1.40 eV."]}, "run_times": {"this_property": ["Our DFT code, r²SCAN single point with density of states (8 atoms, 10×10×10 k-mesh, 17×17×17 k-mesh for the density of states): 8 s on 16 vCPUs (AMD EPYC)."]}}